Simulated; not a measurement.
{"formula": "CaCr2O4", "space_group": "Pmmn", "property": "Raman spectrum", "method": {"name": "harmonic modes at Γ, from force constants by displacements in r²SCAN+U", "program": "The DFT code, with our own scripts for the modes and their symmetries", "known_error": "In our tests on 11 magnets with a gap, ten of them with a U, half of 62 measured Raman lines were met within 1.2%, and nine in ten within 3.8%."}, "notes": ["Only a few kinds of bond are examined in naming a mode's motion, so it may also stretch others.", "At third order the DFT code takes a magnet only in a GGA without a U, whose gap is usually far too narrow, and the response may then be several times too large.", "Scattering by magnons is left out.", "The remaining notes are on the crystal's structure and ground state.", "A real form can lie above another if it is made at high pressure or temperature. DFT can also misrank two forms, as r²SCAN puts rutile above anatase, and hcp Co above bcc.", "In our tests on oxides, the gap in r²SCAN with a U missed measured ones by 0.5 eV on average, and was about as often too wide as too narrow.", "r²SCAN+U can choose the wrong magnetic order, or give one to a crystal that really has none."], "structure": {"origin_choice": 2, "cell": {"a": 5.852, "b": 11.034, "c": 5.075}, "sites": [["Ca", "2a", 0.25, 0.25, 0.1488], ["Ca", "2b", 0.25, 0.75, 0.4619], ["Cr", "4c", 0, 0, 0], ["Cr", "4e", 0.25, 0.0088, 0.5101], ["O", "4e", 0.25, 0.0985, 0.8439], ["O", "4e", 0.25, 0.5881, 0.18], ["O", "8g", 0.0031, 0.6006, 0.6647]], "relaxed_in": "r²SCAN+U (U = 1 eV on Cr)", "starting_structure": "a measured one from the Crystallography Open Database"}, "values": {"lines_allowed_by_symmetry": 36, "strongest_line_cm-1": null, "strongest_line_percent_of_area": null, "strongest_line_efficiency_1e-9_per_cm_per_sr": null, "total_efficiency_1e-9_per_cm_per_sr": null, "lines": [{"frequency_cm-1": 135, "symmetry": "B2g", "kinetic_energy_and_motion": "Ca 98%"}, {"frequency_cm-1": 162, "symmetry": "Ag", "kinetic_energy_and_motion": "Ca 93%"}, {"frequency_cm-1": 206, "symmetry": "B3g", "kinetic_energy_and_motion": "Ca 44%, Cr 43%"}, {"frequency_cm-1": 213, "symmetry": "Ag", "kinetic_energy_and_motion": "Ca 89%"}, {"frequency_cm-1": 219, "symmetry": "B2g", "kinetic_energy_and_motion": "Ca 94%"}, {"frequency_cm-1": 263, "symmetry": "Ag", "kinetic_energy_and_motion": "Cr 77%, O 19%"}, {"frequency_cm-1": 294, "symmetry": "B3g", "kinetic_energy_and_motion": "Cr 76%"}, {"frequency_cm-1": 306, "symmetry": "Ag", "kinetic_energy_and_motion": "Cr 78%"}, {"frequency_cm-1": 307, "symmetry": "B3g", "kinetic_energy_and_motion": "Ca 54%, Cr 28%, O 17%"}, {"frequency_cm-1": 322, "symmetry": "B1g", "kinetic_energy_and_motion": "Cr 72%, O 28%"}, {"frequency_cm-1": 328, "symmetry": "B2g", "kinetic_energy_and_motion": "Cr 69%, O 26%"}, {"frequency_cm-1": 340, "symmetry": "B3g", "kinetic_energy_and_motion": "Ca 75%"}, {"frequency_cm-1": 425, "symmetry": "B3g", "kinetic_energy_and_motion": "O 96%; stretches Cr–O"}, {"frequency_cm-1": 432, "symmetry": "B3g", "kinetic_energy_and_motion": "O 81%, Cr 18%; stretches Cr–O"}, {"frequency_cm-1": 435, "symmetry": "B1g", "kinetic_energy_and_motion": "O 98%; stretches Cr–O"}, {"frequency_cm-1": 436, "symmetry": "Ag", "kinetic_energy_and_motion": "O 86%; stretches Cr–O"}, {"frequency_cm-1": 442, "symmetry": "Ag", "kinetic_energy_and_motion": "O 95%; stretches Cr–O"}, {"frequency_cm-1": 442, "symmetry": "B2g", "kinetic_energy_and_motion": "O 99%; stretches Cr–O"}, {"frequency_cm-1": 444, "symmetry": "B1g", "kinetic_energy_and_motion": "O 95%; stretches Cr–O"}, {"frequency_cm-1": 447, "symmetry": "B2g", "kinetic_energy_and_motion": "O 97%; stretches Cr–O"}, {"frequency_cm-1": 462, "symmetry": "B3g", "kinetic_energy_and_motion": "O 97%; stretches Cr–O"}, {"frequency_cm-1": 463, "symmetry": "B3g", "kinetic_energy_and_motion": "O 97%; stretches Cr–O"}, {"frequency_cm-1": 466, "symmetry": "B1g", "kinetic_energy_and_motion": "O 87%; stretches Cr–O"}, {"frequency_cm-1": 467, "symmetry": "Ag", "kinetic_energy_and_motion": "O 96%; stretches Cr–O"}, {"frequency_cm-1": 472, "symmetry": "B2g", "kinetic_energy_and_motion": "O 94%; stretches Cr–O"}, {"frequency_cm-1": 476, "symmetry": "Ag", "kinetic_energy_and_motion": "O 96%; stretches Cr–O"}, {"frequency_cm-1": 483, "symmetry": "B1g", "kinetic_energy_and_motion": "O 96%; stretches Cr–O"}, {"frequency_cm-1": 498, "symmetry": "B2g", "kinetic_energy_and_motion": "O 88%; stretches Cr–O"}, {"frequency_cm-1": 526, "symmetry": "B3g", "kinetic_energy_and_motion": "O 86%; stretches Cr–O"}, {"frequency_cm-1": 545, "symmetry": "Ag", "kinetic_energy_and_motion": "O 89%; stretches Cr–O"}, {"frequency_cm-1": 577, "symmetry": "B1g", "kinetic_energy_and_motion": "O 95%; stretches Cr–O"}, {"frequency_cm-1": 582, "symmetry": "B2g", "kinetic_energy_and_motion": "O 94%; stretches Cr–O"}, {"frequency_cm-1": 604, "symmetry": "B3g", "kinetic_energy_and_motion": "O 98%; stretches Cr–O"}, {"frequency_cm-1": 605, "symmetry": "Ag", "kinetic_energy_and_motion": "O 97%; stretches Cr–O"}, {"frequency_cm-1": 620, "symmetry": "Ag", "kinetic_energy_and_motion": "O 99%; stretches Cr–O"}, {"frequency_cm-1": 631, "symmetry": "B3g", "kinetic_energy_and_motion": "O 87%"}], "optical_modes_by_where_symmetry_allows_them": {"Raman": "11Ag + 6B1g + 8B2g + 11B3g", "infrared": "13B1u + 13B2u + 10B3u", "neither Raman nor infrared": "9Au"}}, "ground_state": {"method": "r²SCAN+U", "program": "dft", "energy_above_hull_meV_per_atom": 11, "magnetic_order": "antiferromagnetic"}, "notes_on_the_results": {"notes": ["The run for the Raman lines' strengths gave no result.", "A separate calculation of its harmonic spectrum, by frozen waves, found no imaginary mode at its own wavevectors.", "The remaining notes are on the crystal's structure and ground state.", "The crystal lies 11 meV per atom above another structure of this formula, a measured one (COD 2002210) in space group Pnma."]}, "run_times": {"this_property": ["r²SCAN+U finite-difference Γ-point phonons with their ground state (56 atoms, 16 k-points, spin-polarised): 20 min on 16 vCPUs (AMD EPYC).", "PBEsol single point (56 atoms, 16 k-points, spin-polarised): 74 s on 4 vCPUs (Intel Xeon).", "PBEsol DFPT Raman tensors and χ⁽²⁾ with their ground state, stopped by an error (56 atoms, 24 k-points, spin-polarised): 34 min on 16 vCPUs (Intel Xeon).", "Together these used 14 vCPU-hours."]}}